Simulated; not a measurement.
{"formula": "LiSrScBr6", "space_group": "P-31c", "property": "band gap", "method": {"name": "HSE06, without phonons or spin–orbit coupling, but for the values that name the coupling", "program": "dft"}, "notes": ["The change that spin–orbit coupling makes to the gap is from HSE06 made self-consistent with it."], "structure": {"cell": {"a": 6.887, "c": 13.043}, "sites": [["Li", "2c", "1/3", "2/3", 0.25], ["Sr", "2b", 0, 0, 0], ["Sc", "2d", "2/3", "1/3", 0.25], ["Br", "12i", 0.0063, 0.365, 0.6335]], "relaxed_in": "r²SCAN+rVV10", "starting_structure": "a calculated one from the Alexandria database"}, "values": {"band_gap_eV": 4.6, "gap_type": "indirect", "valence_top_at": "Γ", "conduction_bottom_at": "M", "least_direct_gap_eV": 4.64, "least_direct_gap_at": "M", "band_gap_with_spin_orbit_eV": 4.44, "least_direct_gap_with_spin_orbit_eV": 4.5}, "ground_state": {"method": "r²SCAN+rVV10", "program": "dft", "energy_above_hull_meV_per_atom": 32, "band_gap_eV": 3.6, "magnetic_order": "none"}, "notes_on_the_results": {"on_the_method": {"known_error": "In our tests on ten ionic halides to which it gave 4 to 6 eV, HSE06 was 1.1 to 2.6 eV narrower than the measured band gap."}}, "run_times": {"this_property": ["HSE06 single point with band energies (18 atoms, 12 k-points, bands at 3 k-points): 25 s on 16 vCPUs (Intel Xeon).", "r²SCAN+SOC single point with band energies (18 atoms, 18 k-points, with a search for the band edges over many further k-points): 14 s on 16 vCPUs (Intel Xeon).", "HSE06+SOC single point (18 atoms, 12 k-points): 78 s on 16 vCPUs (Intel Xeon).", "r²SCAN single point, 2 runs (18 atoms): 11 s (32 k-points) and 15 s (75 k-points) on 4 vCPUs (Intel Xeon).", "r²SCAN single point with band energies, 2 runs (18 atoms, 32 k-points): 8 s (bands at 26 k-points) and 11 s (bands at 21 k-points) on 16 vCPUs (Intel Xeon).", "Together these used 38 vCPU-minutes."]}}